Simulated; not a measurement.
{"formula": "CoP4O12", "space_group": "P-1", "property": "electric field gradients and quadrupole couplings", "method": {"name": "r²SCAN+U (U = 2.3 eV on Co)", "program": "dft", "known_error": "In our tests on 74 crystals, none a known magnet or with a U, 83 quadrupole couplings lay typically 10% from the measured ones, but small ones can be far off, and in four salts with nearly degenerate d orbitals Fe's Mössbauer splittings were mostly 1.6 to 3 times too large."}, "notes": ["The gradients are for atoms at rest. Vzz is the tensor's principal value of largest size. A coupling is the size of eQVzz/h, for the isotope's tabulated quadrupole moment Q (Stone, IAEA, INDC(NDS)-0833, 2021). A site's number counts its element's sites in the structure's order.", "The gradients are those of the magnetic state, whose order, uneven filling of the orbitals or slight distortion can give a site a gradient or an asymmetry that the structure's symmetry forbids. Where it makes a site's atoms differ, the largest is given. An NQR line leaves out the hyperfine field of that order, which would split it.", "The remaining notes are on the crystal's structure and ground state.", "In our tests on oxides, the gap in r²SCAN with a U missed measured ones by 0.5 eV on average, and was about as often too wide as too narrow.", "r²SCAN+U can choose the wrong magnetic order, or give one to a crystal that really has none.", "With a U, an order of the d orbitals can distort a crystal far more than it really does."], "caution": "The crystal's structure or ground state is in some doubt; see the notes after the results.", "values": {"sites": {"Co1": {"Vzz_1e21_V_per_m2": 18.7, "asymmetry": 0.23, "Vzz_axis": "towards a neighbouring O", "isotope": "59Co", "quadrupole_coupling_size_MHz": 190, "highest_NQR_line_MHz": 40.5}, "Co2": {"Vzz_1e21_V_per_m2": 19.2, "asymmetry": 0.11, "Vzz_axis": "at 18° to its shortest bond (to O)", "isotope": "59Co", "quadrupole_coupling_size_MHz": 195, "highest_NQR_line_MHz": 41.7}, "P1": {"Vzz_1e21_V_per_m2": -7.76, "asymmetry": 0.69}, "P2": {"Vzz_1e21_V_per_m2": -6.79, "asymmetry": 0.71}, "P3": {"Vzz_1e21_V_per_m2": -6.86, "asymmetry": 0.73}, "P4": {"Vzz_1e21_V_per_m2": -6.07, "asymmetry": 0.75}, "O1": {"Vzz_1e21_V_per_m2": 13.4, "asymmetry": 0.38, "isotope": "17O", "quadrupole_coupling_size_MHz": 8.27, "highest_NQR_line_MHz": 2.41}, "O2": {"Vzz_1e21_V_per_m2": 10.4, "asymmetry": 0.3, "isotope": "17O", "quadrupole_coupling_size_MHz": 6.46, "highest_NQR_line_MHz": 1.91}, "O3": {"Vzz_1e21_V_per_m2": 13.4, "asymmetry": 0.38, "isotope": "17O", "quadrupole_coupling_size_MHz": 8.28, "highest_NQR_line_MHz": 2.42}, "O4": {"Vzz_1e21_V_per_m2": 14.4, "asymmetry": 0.3, "isotope": "17O", "quadrupole_coupling_size_MHz": 8.93, "highest_NQR_line_MHz": 2.63}, "O5": {"Vzz_1e21_V_per_m2": 8.54, "asymmetry": 0.29, "isotope": "17O", "quadrupole_coupling_size_MHz": 5.29, "highest_NQR_line_MHz": 1.56}, "O6": {"Vzz_1e21_V_per_m2": 9.42, "asymmetry": 0.41, "isotope": "17O", "quadrupole_coupling_size_MHz": 5.83, "highest_NQR_line_MHz": 1.7}, "O7": {"Vzz_1e21_V_per_m2": 9.79, "asymmetry": 0.4, "isotope": "17O", "quadrupole_coupling_size_MHz": 6.06, "highest_NQR_line_MHz": 1.77}, "O8": {"Vzz_1e21_V_per_m2": 14.3, "asymmetry": 0.32, "isotope": "17O", "quadrupole_coupling_size_MHz": 8.85, "highest_NQR_line_MHz": 2.6}, "O9": {"Vzz_1e21_V_per_m2": -11.3, "asymmetry": 0.68, "isotope": "17O", "quadrupole_coupling_size_MHz": 6.98, "highest_NQR_line_MHz": 1.95}, "O10": {"Vzz_1e21_V_per_m2": 8.95, "asymmetry": 0.29, "isotope": "17O", "quadrupole_coupling_size_MHz": 5.54, "highest_NQR_line_MHz": 1.64}, "O11": {"Vzz_1e21_V_per_m2": 10.2, "asymmetry": 0.21, "isotope": "17O", "quadrupole_coupling_size_MHz": 6.31, "highest_NQR_line_MHz": 1.88}, "O12": {"Vzz_1e21_V_per_m2": -11.2, "asymmetry": 0.64, "isotope": "17O", "quadrupole_coupling_size_MHz": 6.94, "highest_NQR_line_MHz": 1.95}}}, "structure": {"cell": {"a": 7.182, "b": 7.642, "c": 9.141, "alpha": 107.93, "beta": 90.49, "gamma": 117.66}, "sites": [["Co", "1a", 0, 0, 0], ["Co", "1f", 0.5, 0, 0.5], ["P", "2i", 0.0605, 0.8132, 0.6237], ["P", "2i", 0.212, 0.4106, 0.919], ["P", "2i", 0.2533, 0.8134, 0.1257], ["P", "2i", 0.3072, 0.5914, 0.5785], ["O", "2i", 0.0265, 0.657, 0.156], ["O", "2i", 0.0287, 0.9314, 0.7738], ["O", "2i", 0.1353, 0.655, 0.6512], ["O", "2i", 0.17, 0.3484, 0.4842], ["O", "2i", 0.197, 0.3033, 0.0338], ["O", "2i", 0.2005, 0.9326, 0.53], ["O", "2i", 0.2292, 0.9468, 0.0443], ["O", "2i", 0.314, 0.6567, 0.0035], ["O", "2i", 0.3328, 0.3708, 0.7907], ["O", "2i", 0.4074, 0.7086, 0.4701], ["O", "2i", 0.4153, 0.9237, 0.2703], ["O", "2i", 0.4672, 0.6272, 0.7069]], "relaxed_in": "r²SCAN+U (U = 2.3 eV on Co)", "starting_structure": "a calculated one from the Alexandria database"}, "ground_state": {"method": "r²SCAN+U", "program": "dft", "energy_above_hull_meV_per_atom": 76, "magnetic_order": "ferrimagnetic", "kind_of_order_is_decided_in_this_method": false}, "notes_on_the_results": {"notes": ["By Löwdin's projections, Co1's d orbitals hold 6.74 electrons, and dxy + dx²−y² − (dxz + dyz)/2 − dz² is +0.71, with z along the axis of Vzz; Co2's d orbitals hold 6.75 electrons, and dxy + dx²−y² − (dxz + dyz)/2 − dz² is +0.73, with z along the axis of Vzz. These counts move charge from anions to cations, so they compare only between sites with like neighbours, and to about 0.03 electron. A positive imbalance makes Vzz more positive, but uneven p orbitals, which aren't counted, often outweigh it.", "The remaining notes are on the crystal's structure and ground state.", "The crystal's relaxation began in space group C2/c with 34 atoms in the primitive cell, and didn't keep that symmetry.", "The electrons with a U may settle in several states, and this is the lowest that a search found in this cell."]}, "run_times": {"this_property": ["r²SCAN+U single point with electric field gradients (34 atoms, 120 k-points, spin-polarised): 2.3 min on 16 vCPUs (Intel Xeon).", "r²SCAN+U single point (34 atoms, 120 k-points, spin-polarised): 2.2 min on 16 vCPUs (AMD EPYC).", "Together these used 73 vCPU-minutes."]}}